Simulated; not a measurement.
{"formula": "V3CrPt12", "space_group": "P4/mmm", "property": "relaxed structure and formation energy", "method": {"name": "r²SCAN", "program": "our DFT code", "known_error": "On magnetic metals in our tests, it missed measured formation enthalpies by 0.08 eV per atom and volumes by 2% on average. Its competing phases and elements may have used any of our builds. Put on one zero, their energies agreed within 0.13 meV per atom in nine of ten, but about one magnetic run in fifty ended in another state."}, "notes": ["A learned potential took the relaxation's first steps, and DFT finished it. No distortion of lower symmetry was looked for, except any that an order of spins or orbitals brings, so the crystal may be unstable against one.", "The values with spin–orbit coupling rest on a further run, with no atom moved and the spins started along c. All the others leave it out. In our tests on six compounds, our DFT code and VASP differed by 0.01 eV per atom on average in the coupling's effect on the formation energy.", "The hull is built from a list of measured and predicted phases of these elements, in the same method. Most of those were relaxed by a learned potential and then loosely by DFT, which in a few left the potential's cell as it was.", "In our tests the cohesive energies of 22 transition metals missed by 0.4 eV per atom on average, and a compound carries its elements' errors in proportion.", "The states at the Fermi level are averaged over about 0.1 eV.", "A label such as V1 counts that element's sites, in the structure's order.", "The formation energy is relative to bcc V, antiferromagnetic bcc Cr and fcc Pt.", "Our list of phases has no other structure of this formula, so none was compared.", "r²SCAN puts the magnetic metals Cr, Fe and Co too low in energy beside many of their compounds, so one that has been made can seem unstable, most of all where that element is among its competing phases. In our tests, the formation energies of CoSb, Co₂P, Zr₂Co, HfCo₂, FeGe, FeSi and Cr₃Si lay about 0.1 to 0.2 eV per atom above measured ones, but those of Pt's alloys with Cr or Fe (CrPt₃, FePt, FePt₃ and Fe₃Pt) lay about as far below.", "r²SCAN can give a metal moments that are too large, or that the real one lacks, and can choose the wrong order."], "values": {"formation_energy_eV_per_atom": -0.486, "energy_above_hull_meV_per_atom": 0, "cohesive_energy_eV_per_atom": 5.84, "band_gap_eV": 0.0, "states_at_fermi_level_per_eV_per_atom": 0.96, "unenhanced_sommerfeld_coefficient_mJ_per_K2_per_mol_of_atoms": 2.27, "density_g_per_cm3": 17.86, "volume_Å3_per_atom": 14.79, "magnetic_order": "ferromagnetic", "kind_of_order_is_decided_in_this_method": true, "net_moment_μB_per_formula_unit": 6.96, "formation_energy_with_spin_orbit_eV_per_atom": -0.472, "band_gap_with_spin_orbit_eV": 0.0, "states_at_fermi_level_with_spin_orbit_per_eV_per_atom": 0.95, "dimensions_of_bonding": 3, "is_polar": false, "nearest_neighbours_Å": {"V–Pt": 2.7, "Pt–Pt": 2.74, "Cr–Pt": 2.75}, "neighbours": {"V1 and V2": "12 Pt at 2.70 to 2.79 Å [cuboctahedron]", "Cr": "12 Pt (4 at 2.75 and 8 at 2.78 Å) [cuboctahedron]", "Pt1, Pt3 and Pt4": "8 Pt at 2.74 to 2.75 Å and 4 V at 2.75 to 2.79 Å [cuboctahedron]", "Pt2": "4 Cr at 2.75 Å and 8 Pt at 2.78 Å [cuboctahedron]", "Pt5": "2 V at 2.70 Å, 8 Pt (2 at 2.74, 4 at 2.75 and 2 at 2.78 Å) and 2 Cr at 2.78 Å [cuboctahedron]"}, "shortest_distances_of_other_pairs_Å": {"V–Cr": 3.86, "V–V": 3.9, "Cr–Cr": 3.9}, "lowest_mixture_of_other_formulas": [{"formula": "V2CrPt9", "space_group": "P4/mmm", "share_of_atoms": 0.75, "formation_energy_eV_per_atom": -0.474, "structure_is_from": "Alexandria"}, {"formula": "VPt3", "space_group": "Pm-3m", "share_of_atoms": 0.25, "formation_energy_eV_per_atom": -0.524, "structure_is_from": "the Materials Project"}], "energy_above_that_mixture_meV_per_atom": 0}, "structure": {"cell": {"a": 3.895, "c": 15.597}, "sites": [["V", "1a", 0, 0, 0], ["V", "2g", 0, 0, 0.2525], ["Cr", "1b", 0, 0, 0.5], ["Pt", "1c", 0.5, 0.5, 0], ["Pt", "1d", 0.5, 0.5, 0.5], ["Pt", "2h", 0.5, 0.5, 0.2489], ["Pt", "4i", 0, 0.5, 0.1247], ["Pt", "4i", 0, 0.5, 0.3726]], "relaxed_in": "r²SCAN", "before_relaxation": {"source": "a calculated one from the Alexandria database", "space_group": "P4/mmm", "cell": {"a": 3.917, "c": 15.713}, "sites": [["V", "1a", 0, 0, 0], ["V", "2g", 0, 0, 0.2531], ["Cr", "1b", 0, 0, 0.5], ["Pt", "1c", 0.5, 0.5, 0], ["Pt", "1d", 0.5, 0.5, 0.5], ["Pt", "2h", 0.5, 0.5, 0.2487], ["Pt", "4i", 0, 0.5, 0.1244], ["Pt", "4i", 0, 0.5, 0.3727]]}}, "run_times": {"relaxation_and_ground_state": ["The learned potential PET-OMat, first guess at the structure, which DFT may not use (16 atoms): 12 s on 4 vCPUs (AMD EPYC).", "Our DFT code, r²SCAN single point, 7 runs (16 atoms, spin-polarised): from 19 s (32 k-points) to 80 s (196 k-points, light settings) on 4 vCPUs, summing to 4.5 min.", "Our DFT code, r²SCAN single point, 11 runs (spin-polarised): from 12 s (16 atoms, 256 k-points, light settings) to 92 s (32 atoms, 128 k-points, light settings) on 16 vCPUs (AMD EPYC), summing to 7.0 min.", "Our DFT code, r²SCAN relaxation, 2 runs (16 atoms, 196 k-points, spin-polarised): 22 s (4 steps) and 24 s (5 steps) on 16 vCPUs (AMD EPYC).", "Our DFT code, r²SCAN single point with band energies (16 atoms, 864 k-points, bands at 111 k-points, spin-polarised): 58 s on 16 vCPUs (AMD EPYC).", "Our DFT code, r²SCAN single point with density of states (16 atoms, 98 k-points, 784-point k-mesh for the density of states, spin-polarised): 17 s on 16 vCPUs (AMD EPYC).", "Our DFT code, r²SCAN+SOC single point with density of states (16 atoms, 98 k-points, 784-point k-mesh for the density of states): 61 s on 16 vCPUs (AMD EPYC).", "Together these used 3.0 vCPU-hours."]}}